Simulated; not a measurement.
{"formula": "Ba2Zn3In4Ge", "space_group": "P-4m2", "property": "optical response and colour of a metal", "method": {"name": "r²SCAN", "program": "dft", "known_error": "In our tests on 21 metals, its reflectance near 633 nm missed the measured one by 4 percentage points in the median, but by 19 to 28 in copper, TiN and AuAl₂, and in an earlier test by 38 in VN."}, "notes": ["The spectrum is that of independent particles, without local fields or spin–orbit coupling. The free electrons' damping isn't calculated, but taken as 0.1 eV. The transitions between bands are smeared by 0.1 eV, and their lifetimes, which would smooth peaks and dips, are left out.", "A reflectance is a flat surface's at normal incidence, and the colour is that of its mirror reflection in daylight. They and ε are means over polarisations. The film is free-standing and has that mean ε, and the sunlight is AM1.5G. The sphere is far smaller than the wavelength, and a value for a range is a mean over photon energy. The dip is the lowest clear local minimum from 390 to 750 nm, and its place is only rough.", "The lowest plasmon is taken as the first energy at which ε₁ rises through zero with an ε₂ under 2, or under 5 if that zero is sharp. The strongest peak of energy loss can lie far higher. Over 8 eV ε₁ often grazes zero, so the plasmon can be many eV wide, and another zero could have counted. Its energy hasn't been tested against measurement."], "values": {"unscreened_plasma_energy_of_free_electrons_eV": 3.88, "least_unscreened_plasma_energy_over_polarisations_eV": 2.26, "polarisation_of_plasmon_and_onset": "across c", "lowest_plasmon_eV": 10.73, "interband_onset_eV": null, "reflectance_percent": {"450 nm": 58, "550 nm": 55, "633 nm": 58, "650 nm": 58}, "permittivity_at_633_nm": {"ε1": -4.1, "ε2": 19}, "dip_in_reflectance": {"wavelength_nm": 480, "reflectance_percent": 55}, "interband_ε2": {"0.5 eV": 87, "0.75 eV": 48, "1 eV": 26, "1.25 eV": 22, "1.5 eV": 25, "2 eV": 18, "3 eV": 14, "5 eV": 5.3}, "plasmonic_quality_−ε1/ε2_at_633_nm": 0.22, "colour_CIELAB": {"L*": 79, "a*": 3, "b*": -2, "C*": 3}, "sunlight_absorbed_by_an_opaque_piece_percent": 38, "daylight_through_a_10_nm_film_percent": 24, "width_of_hyperbolic_range_eV": 0.0, "absorption_of_a_small_sphere_in_water_um2_per_um3": {"400 to 700 nm": 15, "700 to 1350 nm": 5.7}, "mean_interband_ε2_from_800_to_2500_nm": 37}, "structure": {"cell": {"a": 4.736, "c": 11.484}, "sites": [["Ba", "2g", 0, 0.5, 0.2422], ["Zn", "1a", 0, 0, 0], ["Zn", "2g", 0, 0.5, 0.6342], ["In", "1c", 0.5, 0.5, 0.5], ["In", "1d", 0, 0, 0.5], ["In", "2g", 0, 0.5, 0.8705], ["Ge", "1b", 0.5, 0.5, 0]], "relaxed_in": "r²SCAN", "starting_structure": "a calculated one from the Alexandria database"}, "ground_state": {"method": "r²SCAN", "program": "dft", "energy_above_hull_meV_per_atom": 54, "magnetic_order": "none"}, "notes_on_the_results": {"notes": ["The free electrons' plasma energy is 3.88 eV (4.5 across c and 2.3 along c). The plasmon is given for light polarised across c, where the crystal conducts best. With the transitions between bands, the lowest plasmon lies at 10.73 eV, where that polarisation's ε₁ rises through zero and ε₂, with the free electrons' part, is 0.48.", "For light polarised across c, the ε₂ of the transitions between bands is already over 1 at 0.3 eV, the lowest energy that is looked at, so no onset is given. A clear window, in which it stays under 1 just above the plasmon, is looked for only where the plasmon lies under 5 eV.", "At 633 nm, by axis, ε is −7.9 + 19i across c and 3.5 + 18i along c. Depending on the polarisation, it reflects 62% across c and 49% along c, a contrast of 13 points.", "The absorption of a small sphere of it in water has no strong, clear peak between 0.5 and 5 eV, but rises to 102 μm² per μm³ by 5 eV. The sphere's plasmon needs ε₁ near −3.5 and a small ε₂.", "From 1.31 eV to 2.75 eV, ε₁ is negative for one polarisation and positive for another, and that is the widest of several such stretches. But to count as hyperbolic it has to be larger in size than ε₂ in both, and no such range is 0.05 eV wide. Within that stretch it comes nearest at 1.68 eV, where ε is −8.3 + 25i across c and 4.1 + 18i along c."]}, "run_times": {"this_property": ["r²SCAN single point with independent-particle optics (10 atoms, 256 k-points, 128-point k-mesh for the optics, 144 bands, k·p interpolation between the k-points): 1.9 min on 4 vCPUs (AMD EPYC)."]}}